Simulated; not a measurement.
{"formula": "Sc3Ni5Ga6", "space_group": "Pmmn", "property": "Bader charges", "method": {"name": "r²SCAN, with Bader's analysis of the density", "program": "our DFT code", "known_error": "In our tests on over 100 crystals, our DFT code's and VASP's mean charges of an element differed by 0.01 e in the median, and by about 0.3 e at most, in perchlorates, where our DFT code's match a calculation with all the electrons."}, "notes": ["Sites are numbered by element in the order of the structure's list, and are given only where an element's atoms differ by 0.05 e or more.", "A Bader charge is not an oxidation state: in a salt it's usually smaller, and in an alloy it also counts how the atoms share the space.", "Our own script averages the atoms' charges, and gives any maximum of the density on a bond between two like atoms of a non-metal or metalloid to those atoms.", "Electrons between the atoms, as in an electride, count as an atom's unless the density has a maximum there."], "values": {"mean_charges_e": {"Sc": 1.58, "Ni": -0.78, "Ga": -0.14}, "charges_of_unlike_sites_e": {"Sc1": 1.64, "Sc2": 1.55, "Ni1": -0.54, "Ni2": -0.71, "Ni3": -0.96, "Ga1": -0.03, "Ga2": -0.02, "Ga3": -0.18, "Ga4": -0.23}, "mean_basin_volumes_Å3": {"Sc": 11.0, "Ni": 15.5, "Ga": 15.5}}, "structure": {"origin_choice": 2, "cell": {"a": 3.994, "b": 11.719, "c": 8.709}, "sites": [["Sc", "2a", 0.25, 0.25, 0.2354], ["Sc", "4e", 0.25, 0.5441, 0.252], ["Ni", "2a", 0.25, 0.25, 0.7192], ["Ni", "4e", 0.25, 0.1373, 0.9587], ["Ni", "4e", 0.25, 0.5999, 0.6378], ["Ga", "2b", 0.25, 0.75, 0.0953], ["Ga", "2b", 0.25, 0.75, 0.4517], ["Ga", "4e", 0.25, 0.0945, 0.5207], ["Ga", "4e", 0.25, 0.5729, 0.9111]], "relaxed_in": "r²SCAN", "starting_structure": "a calculated one from the Alexandria database"}, "ground_state": {"method": "r²SCAN", "program": "our DFT code", "energy_above_hull_meV_per_atom": 30, "magnetic_order": "none"}, "run_times": {"this_property": ["Our DFT code, r²SCAN single point with Bader charges (28 atoms, 216 k-points): 97 s on 16 vCPUs (Intel Xeon)."]}}